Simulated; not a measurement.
{"formula": "BaPdPtIn2", "space_group": "P4/nmm", "property": "plasma frequency and Fermi velocity", "method": {"name": "r²SCAN", "program": "The DFT code and BoltzTraP2 26.3.1", "known_error": "In our tests on 28 metals, its plasma frequencies missed the measured ones by 13% in the median and were mostly too high, most of all in the magnets Fe and FeSn, at 1.7 and 2.6 times the measured."}, "notes": ["BoltzTraP2 interpolated the bands from 550 irreducible k-points. The sums over the Fermi surface are at 300 K, without spin–orbit coupling. The plasma frequency is Drude's, unscreened. All electrons are taken to have one mean free path λ, which isn't calculated. Correlations that make electrons heavier are left out."], "values": {"plasma_frequency_eV": 4.36, "rms_fermi_velocity_1e5_m_per_s": 5.57, "resistivity_times_mean_free_path_1e-16_ohm_m2": 15.2, "lowest_plasma_frequency_eV": 2.87, "highest_plasma_frequency_eV": 4.94, "resistivity_times_mean_free_path_along_best_axis_1e-16_ohm_m2": 11.5, "resistivity_times_mean_free_path_along_worst_axis_1e-16_ohm_m2": 41.7}, "structure": {"origin_choice": 2, "cell": {"a": 4.813, "c": 10.614}, "sites": [["Ba", "2c", 0.25, 0.25, 0.2398], ["Pd", "2a", 0.75, 0.25, 0], ["Pt", "2c", 0.25, 0.25, 0.627], ["In", "2b", 0.75, 0.25, 0.5], ["In", "2c", 0.25, 0.25, 0.8828]], "relaxed_in": "r²SCAN", "starting_structure": "a calculated one from the Open Quantum Materials Database"}, "ground_state": {"method": "r²SCAN", "program": "dft", "energy_above_hull_meV_per_atom": 0, "magnetic_order": "none"}, "notes_on_the_results": {"notes": ["The plasma frequency is 4.94 eV in the ab plane and 2.87 along c, with a root mean square of 4.36. On their own k-mesh, these sums have 0.58 states per eV and atom at the Fermi level.", "The resistivity times λ is 11.5 × 10⁻¹⁶ Ω m² in the ab plane and 41.7 along c, with a harmonic mean of 15.2."]}, "run_times": {"this_property": ["r²SCAN single point with band energies (10 atoms, 192 k-points, bands at 40 k-points): 24 s on 4 vCPUs (AMD EPYC).", "r²SCAN single point with band energies, 6 runs (10 atoms, 192 k-points): from 11 s (bands at 93 k-points) to 21 s (bands at 320 k-points) on 16 vCPUs (AMD EPYC), summing to 1.7 min.", "BoltzTraP2, band interpolation and Boltzmann transport, 4 runs (10 atoms, 8 bands): from 4 s (40 irreducible k-points) to 7 s (550 irreducible k-points) on 4 vCPUs (AMD EPYC), summing to 19 s.", "Together these used 31 vCPU-minutes."]}}